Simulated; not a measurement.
{"material": "amorphous C₄₀Si₃₁H₂₉ at 1.736 g/cm³", "family": "covalent amorphous films", "design": {"base": "C", "second": "H", "second_percent": 29, "third": "Si", "third_percent": 31, "fourth": null, "fourth_percent": 0, "packing": 73}, "nominal_atomic_percent": {"C": 40.0, "H": 29.0, "Si": 31.0}, "method": "One cell of this glass, which learned potentials quenched from the melt and DFT then relaxed. One cell's values scatter about the glass's. Springs hindered gas molecules from forming while it was hot, and where there is Si they also hinder any O from bonding to C or H. The density is an input. So fast a quench leaves far more dangling bonds than a real film has, and the composition may really crystallise or unmix. VASP then calculated the cells in r²SCAN+rVV10 at one k-point, without spin. A cell counts as relaxed if no force is over 0.15 eV/Å. A learned potential proposes how the ions follow a strain or a field, and directions in which it slides are pinned. That can leave one cell's modulus a fifth too high. The moduli are Voigt's averages, an upper bound. Neighbours are counted within 0.4 Å of the sum of their covalent radii but not across four-membered rings, and their means are over the atoms other than hydrogen. The mean bond length averages each kind of bond's median, and leaves out bonds to hydrogen. The formation energy is from the elements' crystals and molecules, whose runs had their own cutoff and k-meshes, with no correction. The electrons' responses are plain r²SCAN's. The spectrum is of independent electrons on a finer mesh, with the empty bands raised by HSE06's shift. The index is at 633 nm, from ε∞ in a finite field, with that spectrum's dispersion. A defect's absorption can pull a cell's index below √ε∞.", "check_against_measurements": {"summary": "Against measurements on deposited films, at their measured densities, this method's mean error, and its root-mean-square error in a change, were: Young's modulus 15% high and 31% (9 cases, and 4 with no value); index 31% high and 76% (10 cases, and 7 with no value); dielectric constant κ 4% low and 23% (13 cases, and 1 with no value). Over amorphous materials of all sorts, they were 1% high and 2% for 50 bond lengths, and 1% high and 13% for 53 coordination numbers. The index did no better than predicting no change. No formation energy or thermal conductivity was compared.", "properties": {"Young's modulus": {"bar": "missed, with an error in a change of 31%, against a bar of 22% and 143% for predicting no change", "least_change_taken_as_resolved": "37%"}, "dielectric constant κ": {"bar": "missed, with an error in a change of 23%, against a bar of 15% and 40% for predicting no change", "least_change_taken_as_resolved": "27%"}, "mean bond length": {"bar": "missed, with an error in a change of 2.7% among films, against a bar of 2% and 22% for predicting no change", "least_change_taken_as_resolved": "4%"}, "mean coordination number": {"bar": "missed, with an error in a change of 13% (15% among films), against a bar of 10% and 69% for predicting no change", "least_change_taken_as_resolved": "17%"}}, "failed": {"refractive index": "an error in a change of 76%, against a bar of 3.5% and 18% for predicting no change"}}, "atoms_in_the_cell": {"C": 50, "H": 36, "Si": 39}, "density_g_per_cm3": 1.736, "youngs_modulus_gpa": 100.887, "mean_coordination": 3.955, "mean_bond_length_angstrom": 1.886, "formation_energy_ev_per_atom": 0.084, "pressure_gpa": -2.14, "bulk_modulus_gpa": 53.348, "shear_modulus_gpa": 42.575, "hse06_gap_between_levels_at_gamma_ev": 0.217, "failures": ["It gave no response to a field. Its gap in r²SCAN is under 0.25 eV, which is too narrow for a finite field."], "structure_from_the_learned_potential": {"cubic_cell_side_angstrom": 11.833, "positions_angstrom": {"C": [[5.429, 8.748, 10.865], [11.441, 6.727, 9.037], [3.089, 9.737, 6.668], [9.492, 10.171, 4.154], [8.838, 5.633, 3.009], [3.541, 10.515, 0.958], [10.033, 0.343, 0.875], [2.82, 9.433, 2.145], [0.688, 11.282, 11.185], [1.086, 2.543, 11.638], [8.697, 2.431, 2.781], [1.131, 5.697, 11.595], [8.451, 11.006, 3.365], [8.819, 8.473, 1.8], [9.796, 6.748, 6.244], [1.129, 0.281, 2.018], [9.952, 9.681, 10.707], [3.214, 10.362, 9.651], [11.396, 1.695, 5.854], [10.367, 1.544, 11.806], [0.606, 9.326, 8.67], [7.113, 6.309, 0.44], [1.513, 0.03, 7.181], [7.627, 10.004, 6.846], [0.871, 6.931, 6.577], [0.572, 7.021, 2.723], [11.354, 9.523, 1.632], [1.734, 2.765, 3.006], [7.149, 10.848, 0.587], [10.407, 10.944, 6.992], [2.658, 0.133, 4.259], [1.532, 3.923, 9.113], [9.385, 9.495, 9.252], [11.26, 7.472, 3.734], [10.338, 6.723, 0.315], [3.773, 3.973, 11.183], [1.487, 4.068, 5.494], [11.228, 4.22, 1.776], [10.835, 4.341, 4.426], [10.684, 4.131, 10.51], [0.599, 9.89, 4.991], [11.491, 1.58, 8.979], [10.182, 8.237, 6.376], [10.856, 4.184, 7.44], [11.404, 0.906, 4.713], [5.796, 8.804, 1.871], [3.865, 6.982, 0.764], [2.844, 7.289, 9.461], [1.427, 8.706, 11.568], [1.482, 6.015, 3.466]], "H": [[2.326, 3.401, 5.688], [9.597, 4.066, 10.389], [7.08, 9.184, 7.305], [1.769, 4.813, 8.532], [2.442, 5.894, 2.952], [3.16, 8.688, 6.39], [6.379, 8.942, 10.354], [3.959, 11.162, 9.577], [4.31, 4.793, 10.708], [9.776, 4.012, 7.375], [2.723, 2.916, 3.444], [8.269, 0.394, 8.402], [4.119, 3.045, 10.724], [3.372, 6.409, 9.076], [8.086, 2.441, 3.688], [6.996, 0.039, 0.957], [3.824, 5.958, 1.148], [3.476, 0.771, 4.598], [9.531, 1.763, 11.14], [7.82, 5.515, 3.399], [6.93, 10.688, 6.363], [8.648, 8.689, 9.192], [4.933, 8.623, 8.271], [7.726, 11.474, 4.038], [2.163, 0.904, 7.311], [4.081, 7.36, 3.572], [8.021, 2.636, 1.938], [4.106, 10.116, 6.799], [3.346, 6.11, 5.557], [2.145, 3.113, 8.71], [8.592, 0.191, 10.427], [8.792, 6.514, 6.612], [4.077, 3.953, 0.396], [7.053, 5.385, 11.697], [0.828, 9.793, 3.923], [3.33, 1.674, 1.131]], "Si": [[1.886, 5.854, 5.4], [11.133, 6.021, 7.409], [8.632, 6.636, 1.363], [5.717, 7.424, 0.395], [4.126, 8.13, 2.313], [11.228, 5.924, 10.632], [10.756, 9.232, 7.919], [0.107, 9.664, 10.485], [10.115, 8.553, 0.408], [2.35, 7.108, 11.312], [0.023, 8.155, 5.427], [11.686, 11.238, 1.06], [2.358, 10.383, 11.329], [2.672, 11.193, 2.506], [2.045, 10.87, 5.652], [1.15, 7.514, 8.484], [1.869, 1.908, 1.326], [10.937, 10.996, 5.134], [0.716, 4.24, 3.528], [1.908, 4.072, 10.935], [1.151, 8.622, 1.612], [10.229, 8.884, 2.958], [8.878, 11.107, 11.536], [0.125, 1.156, 10.658], [11.616, 3.55, 5.891], [11.764, 5.908, 1.253], [11.215, 3.204, 0.254], [10.112, 6.079, 4.404], [4.133, 8.706, 9.515], [5.378, 9.971, 0.471], [9.814, 4.008, 2.915], [11.545, 3.408, 8.972], [9.311, 0.68, 2.527], [2.069, 10.367, 8.17], [9.03, 9.498, 5.782], [7.464, 9.681, 2.044], [1.108, 1.124, 3.647], [8.818, 10.909, 8.046], [11.587, 0.68, 7.454]]}}, "structure_relaxed_by_dft": {"cubic_cell_side_angstrom": 11.833, "positions_angstrom": {"C": [[5.431, 8.728, 10.872], [11.416, 6.755, 8.995], [3.115, 9.754, 6.678], [9.489, 10.188, 4.134], [8.837, 5.605, 3.016], [3.548, 10.529, 0.975], [10.027, 0.33, 0.866], [2.819, 9.455, 2.153], [0.694, 11.288, 11.209], [1.091, 2.571, 11.664], [8.69, 2.407, 2.787], [1.1, 5.712, 11.564], [8.379, 10.98, 3.35], [8.826, 8.461, 1.804], [9.795, 6.727, 6.208], [1.117, 0.311, 2.04], [9.968, 9.678, 10.7], [3.225, 10.362, 9.665], [11.42, 1.679, 5.893], [10.356, 1.553, 11.804], [0.629, 9.327, 8.671], [7.111, 6.301, 0.448], [1.514, 0.039, 7.197], [7.627, 9.989, 6.822], [0.887, 6.915, 6.558], [0.573, 7.009, 2.707], [11.359, 9.513, 1.638], [1.704, 2.812, 3.06], [7.159, 10.823, 0.563], [10.404, 10.919, 6.991], [2.66, 0.162, 4.268], [1.532, 3.915, 9.115], [9.373, 9.463, 9.254], [11.27, 7.467, 3.738], [10.295, 6.724, 0.279], [3.779, 4.004, 11.179], [1.596, 4.072, 5.815], [11.199, 4.241, 1.737], [10.913, 4.326, 4.406], [10.665, 4.134, 10.487], [0.623, 9.892, 4.992], [11.5, 1.565, 9.0], [10.19, 8.225, 6.346], [10.858, 4.171, 7.419], [11.431, 0.911, 4.747], [5.793, 8.782, 1.876], [3.848, 6.982, 0.78], [2.846, 7.279, 9.457], [1.431, 8.714, 11.573], [1.468, 5.918, 3.422]], "H": [[2.424, 3.388, 6.005], [9.575, 4.062, 10.355], [7.062, 9.148, 7.231], [1.782, 4.803, 8.529], [2.45, 5.841, 2.935], [3.203, 8.702, 6.401], [6.378, 8.94, 10.355], [3.989, 11.151, 9.589], [4.31, 4.827, 10.69], [9.773, 4.008, 7.322], [2.678, 3.061, 3.493], [8.26, 0.38, 8.373], [4.11, 3.067, 10.715], [3.37, 6.391, 9.074], [8.059, 2.435, 3.687], [6.999, 0.031, 0.908], [3.791, 5.959, 1.174], [3.486, 0.786, 4.626], [9.501, 1.782, 11.161], [7.823, 5.515, 3.432], [6.944, 10.696, 6.342], [8.625, 8.659, 9.212], [4.945, 8.629, 8.265], [7.636, 11.406, 4.044], [2.156, 0.921, 7.339], [4.036, 7.372, 3.602], [8.024, 2.671, 1.942], [4.122, 10.156, 6.847], [3.373, 6.145, 5.491], [2.147, 3.089, 8.732], [8.596, 0.193, 10.404], [8.789, 6.501, 6.588], [4.101, 3.98, 0.391], [7.076, 5.402, 11.658], [0.853, 9.807, 3.919], [3.341, 1.713, 1.164]], "Si": [[1.918, 5.836, 5.385], [11.14, 6.015, 7.368], [8.651, 6.633, 1.38], [5.691, 7.431, 0.414], [4.106, 8.137, 2.333], [11.214, 5.932, 10.587], [10.763, 9.154, 7.935], [0.115, 9.668, 10.481], [10.118, 8.564, 0.411], [2.342, 7.113, 11.295], [0.035, 8.163, 5.42], [11.693, 11.232, 1.08], [2.366, 10.391, 11.342], [2.669, 11.212, 2.519], [2.066, 10.877, 5.658], [1.168, 7.52, 8.468], [1.873, 1.923, 1.348], [10.957, 10.988, 5.136], [0.561, 4.251, 3.219], [1.915, 4.094, 10.937], [1.167, 8.63, 1.617], [10.233, 8.883, 2.969], [8.886, 11.086, 11.498], [0.136, 1.156, 10.689], [11.672, 3.538, 5.9], [11.738, 5.96, 1.2], [11.208, 3.214, 0.215], [10.142, 6.082, 4.398], [4.135, 8.695, 9.509], [5.372, 9.971, 0.477], [9.801, 3.996, 2.927], [11.54, 3.406, 8.961], [9.147, 0.631, 2.43], [2.081, 10.38, 8.184], [9.078, 9.541, 5.798], [7.46, 9.663, 2.043], [1.112, 1.156, 3.676], [8.804, 10.876, 8.044], [11.574, 0.626, 7.474]]}}, "run_times": ["melt and quenches on learned NEPs in LAMMPS, and an anneal on PET-MAD-S 1.6, 6 runs (123 to 125 atoms): 6,672 to 6,841 s each on 4 vCPUs (AMD EPYC).", "r²SCAN+rVV10 relaxation in VASP, 6 runs (123 to 125 atoms): 495 to 2,751 s each on 16 vCPUs (AMD EPYC, Intel Xeon).", "r²SCAN response to a field in VASP, 2 runs (123 to 125 atoms): 1,562 to 3,911 s each on 16 vCPUs (AMD EPYC).", "r²SCAN response to a field in VASP (again, by damped steps, as the Born charges had missed their sum rule), with no result: 8,388 s on 16 vCPUs (AMD EPYC).", "r²SCAN+rVV10 elastic constants in VASP, 6 runs (123 to 125 atoms): 1,170 to 3,587 s each on 16 vCPUs (AMD EPYC, Intel Xeon).", "HSE06 levels in VASP, 4 runs (123 to 125 atoms): 92 to 792 s each on 16 vCPUs (AMD EPYC).", "r²SCAN optical spectrum in VASP, 4 runs (123 to 125 atoms): 449 to 605 s each on 16 vCPUs (AMD EPYC, Intel Xeon).", "r²SCAN response to a field in VASP (again, by damped steps, as the Born charges had missed their sum rule) (123 atoms): 4,349 s on 16 vCPUs (AMD EPYC).", "r²SCAN+rVV10 force constants in VASP (123 atoms): 788 s on 16 vCPUs (AMD EPYC).", "r²SCAN response to a field in VASP, with no result, 2 runs: 75 to 135 s each on 16 vCPUs (AMD EPYC, Intel Xeon)."]}